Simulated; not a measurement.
{"formula": "U2Pt2In", "space_group": "P4/mbm", "property": "electric field gradients and quadrupole couplings", "method": {"name": "r²SCAN", "program": "dft", "known_error": "These runs use the DFT code's usual PAW data, as the ground state did."}, "notes": ["The gradients are for atoms at rest. Vzz is the tensor's principal value of largest size. A coupling is the size of eQVzz/h, for the isotope's tabulated quadrupole moment Q (Stone, IAEA, INDC(NDS)-0833, 2021).", "Spin–orbit coupling is left out, which can move the gradients at and beside U, Pt and In. In our tests it moved some heavy elements' by next to nothing, and Bi's in Bi₂Se₃ by over half.", "We haven't compared a gradient at Pt with measurement, so the known error doesn't cover it.", "The gradients are those of the magnetic state, whose order, uneven filling of the orbitals or slight distortion can give a site a gradient or an asymmetry that the structure's symmetry forbids. Where it makes a site's atoms differ, the largest is given. An NQR line leaves out the hyperfine field of that order, which would split it.", "The remaining notes are on the crystal's structure and ground state.", "A partly filled 5f shell has several states in r²SCAN, and a calculation can end in one that is up to 0.1 eV per atom above the lowest, with another gap and another ranking of the magnetic orders. In our tests, r²SCAN's volumes for metals with moments on uranium ran from 4% too small to 7% too large.", "DFT can miss strong correlation in the 5f bands of uranium, so the real states at the Fermi level may be quite different.", "r²SCAN can give a metal moments that are too large, or that the real one lacks, and can choose the wrong order."], "caution": "Some of these results are doubtful; see the notes after them.", "structure": {"cell": {"a": 7.784, "c": 3.733}, "sites": [["U", "4g", 0.1721, 0.6721, 0], ["Pt", "4h", 0.3689, 0.8689, 0.5], ["In", "2b", 0, 0, 0.5]], "relaxed_in": "r²SCAN", "starting_structure": "a calculated one from the Materials Project"}, "values": {"sites": {"U": {"Vzz_1e21_V_per_m2": null}, "Pt": {"Vzz_1e21_V_per_m2": 28.1, "asymmetry": 0.42, "Vzz_axis": "along c"}, "In": {"Vzz_1e21_V_per_m2": 3.01, "asymmetry": 0.71, "isotope": "115In", "quadrupole_coupling_size_MHz": 56.1, "highest_NQR_line_MHz": 8.96}}}, "ground_state": {"method": "r²SCAN", "program": "dft", "energy_above_hull_meV_per_atom": 0, "magnetic_order": "antiferromagnetic"}, "notes_on_the_results": {"notes": ["In 10²¹ V/m², Vzz comes out as +5.03 (asymmetry 0.89) at U. That isn't given as a value, since the f shell may be partly filled, and this calculation can't be relied on for which of its orbitals are filled.", "By Löwdin's projections in the DFT code, Pt's d orbitals hold 8.82 electrons, and dxy + dx²−y² − (dxz + dyz)/2 − dz² is 0.00, with z along the axis of Vzz. These counts move charge from anions to cations, so they compare only between sites with like neighbours, and to about 0.03 electron. A positive imbalance makes Vzz more positive, but uneven p orbitals, which aren't counted, often outweigh it.", "The gradient at Pt is what is left of large parts that cancel.", "At In, a coarser mesh of k-points may change the gradient by up to a quarter, or by 0.04 × 10²¹ V/m² where it is small.", "Where the asymmetry is near 1, Vzz's sign and axis say little.", "The remaining notes are on the crystal's structure and ground state.", "The ground state's moments on uranium are the spins alone, without the orbital moments that spin–orbit coupling brings. The real moments on uranium, and their order, may be quite different, and in many such metals they vanish.", "In its magnetic order, a distortion shifts atoms by up to 0.01 Å, which is averaged out in the structure that is given."]}, "run_times": {"this_property": ["r²SCAN single point with electric field gradients (20 atoms, 384 k-points, spin-polarised): 9.3 min on 16 vCPUs (Intel Xeon).", "r²SCAN single point with electric field gradients on a coarser k-mesh as a check (20 atoms, 200 k-points, spin-polarised): 6.7 min on 16 vCPUs (Intel Xeon).", "r²SCAN single point (20 atoms, 200 k-points, spin-polarised): 3.4 min on 16 vCPUs (AMD EPYC).", "Together these used 5.2 vCPU-hours."]}}